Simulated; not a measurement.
{"formula": "Pa4H15", "space_group": "I-43d", "property": "electric field gradients and quadrupole couplings", "method": {"name": "r²SCAN", "program": "dft", "known_error": "In our tests on 74 crystals, none a known magnet or with a U, 83 quadrupole couplings lay typically 10% from the measured ones, but small ones can be far off, and in four salts with nearly degenerate d orbitals Fe's Mössbauer splittings were mostly 1.6 to 3 times too large."}, "notes": ["The gradients are for atoms at rest. Vzz is the tensor's principal value of largest size. A coupling is the size of eQVzz/h, for the isotope's tabulated quadrupole moment Q (Stone, IAEA, INDC(NDS)-0833, 2021). A site's number counts its element's sites in the structure's order.", "Spin–orbit coupling is left out, which can move the gradients at and beside Pa. In our tests it moved some heavy elements' by next to nothing, and Bi's in Bi₂Se₃ by over half.", "The gradients are those of the magnetic state, whose order, uneven filling of the orbitals or slight distortion can give a site a gradient or an asymmetry that the structure's symmetry forbids. Where it makes a site's atoms differ, the largest is given. An NQR line leaves out the hyperfine field of that order, which would split it.", "Our tests had no ²H.", "The remaining notes are on the crystal's structure and ground state.", "Few compounds of Pa have been made, so a missing competing phase is likelier than usual.", "A partly filled 5f shell has several states in r²SCAN, and a calculation can end in one that is up to 0.1 eV per atom above the lowest, with another gap and another ranking of the magnetic orders. In our tests, r²SCAN's volumes for metals with moments on uranium, plutonium or americium ran from 6% too small to 15% too large.", "The ground state's moments on protactinium are the spins alone, without the orbital moments that spin–orbit coupling brings. The real moments on protactinium, and their order, may be quite different, and in many such metals they vanish.", "DFT can miss strong correlation in the 5f bands of protactinium, so the real states at the Fermi level may be quite different.", "r²SCAN can give a metal moments that are too large, or that the real one lacks, and can choose the wrong order."], "values": {"sites": {"Pa": {"Vzz_1e21_V_per_m2": null}, "H1": {"Vzz_1e21_V_per_m2": 0.1, "asymmetry": 0.0, "Vzz_axis": "along ⟨100⟩", "isotope": "2H", "quadrupole_coupling_size_MHz": 0.007, "highest_NQR_line_MHz": 0.0052}, "H2": {"Vzz_1e21_V_per_m2": -0.57, "asymmetry": 0.28, "Vzz_axis": "at 42° to the line to its nearest atom, an H", "isotope": "2H", "quadrupole_coupling_size_MHz": 0.039, "highest_NQR_line_MHz": 0.032}}}, "structure": {"cell": {"a": 8.83}, "sites": [["Pa", "16c", 0.2101, 0.2101, 0.2101], ["H", "12a", 0.375, 0, 0.25], ["H", "48e", 0.0272, 0.3737, 0.1576]], "relaxed_in": "r²SCAN", "starting_structure": "a guess, made by putting other elements into another crystal's structure, and relaxing or resizing it with learned potentials"}, "ground_state": {"method": "r²SCAN", "program": "dft", "energy_above_hull_meV_per_atom": 0, "magnetic_order": "ferromagnetic"}, "notes_on_the_results": {"notes": ["In 10²¹ V/m², Vzz comes out as −9.54 (asymmetry 0.00) at Pa. That isn't given as a value, since the f shell may be partly filled, and this calculation can't be relied on for which of its orbitals are filled."]}, "run_times": {"this_property": ["r²SCAN single point with electric field gradients, 2 runs (38 atoms, spin-polarised): 77 s (7×7×7 k-mesh) and 93 s (6×6×6 k-mesh) on 16 vCPUs (Intel Xeon)."]}}